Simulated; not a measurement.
{"formula": "La2Zn7Ga", "space_group": "P-4m2", "property": "electric field gradients and quadrupole couplings", "method": {"name": "r²SCAN", "program": "dft", "known_error": "In our tests on 74 crystals, 83 quadrupole couplings of various elements lay typically 10% from the measured ones, and within 25% four times in five, though small ones can be far off."}, "notes": ["The gradients are for atoms at rest. Vzz is the tensor's principal value of largest size. A coupling is the size of eQVzz/h, for the isotope's tabulated quadrupole moment Q (Stone, IAEA, INDC(NDS)-0833, 2021). A site's number counts its element's sites in the structure's order."], "caution": "Some of these results are doubtful; see the notes after them.", "structure": {"cell": {"a": 4.323, "c": 10.376}, "sites": [["La", "2g", 0, 0.5, 0.2494], ["Zn", "1a", 0, 0, 0], ["Zn", "1b", 0.5, 0.5, 0], ["Zn", "1c", 0.5, 0.5, 0.5], ["Zn", "2g", 0, 0.5, 0.6321], ["Zn", "2g", 0, 0.5, 0.8716], ["Ga", "1d", 0, 0, 0.5]], "relaxed_in": "r²SCAN", "starting_structure": "a calculated one from the Alexandria database"}, "values": {"sites": {"La": {"Vzz_1e21_V_per_m2": 6.38, "asymmetry": 0.38, "isotope": "139La", "quadrupole_coupling_size_MHz": 31.8, "highest_NQR_line_MHz": 6.71}, "Zn1": {"Vzz_1e21_V_per_m2": -2.44, "asymmetry": 0.0, "isotope": "67Zn", "quadrupole_coupling_size_MHz": 7.2, "highest_NQR_line_MHz": 2.16}, "Zn2": {"Vzz_1e21_V_per_m2": -1.77, "asymmetry": 0.0, "isotope": "67Zn", "quadrupole_coupling_size_MHz": 5.23, "highest_NQR_line_MHz": 1.57}, "Zn3": {"Vzz_1e21_V_per_m2": -3.59, "asymmetry": 0.0, "isotope": "67Zn", "quadrupole_coupling_size_MHz": 10.6, "highest_NQR_line_MHz": 3.17}, "Zn4": {"Vzz_1e21_V_per_m2": 0.73, "asymmetry": 0.73, "isotope": "67Zn", "quadrupole_coupling_size_MHz": 2.16, "highest_NQR_line_MHz": 0.598}, "Zn5": {"Vzz_1e21_V_per_m2": 0.7, "asymmetry": 0.07, "isotope": "67Zn", "quadrupole_coupling_size_MHz": 2.08, "highest_NQR_line_MHz": 0.623}, "Ga": {"Vzz_1e21_V_per_m2": -5.55, "asymmetry": 0.0, "Vzz_axis": "along c", "isotope": "69Ga", "quadrupole_coupling_size_MHz": 23.0, "highest_NQR_line_MHz": 11.5}}}, "ground_state": {"method": "r²SCAN", "program": "dft", "energy_above_hull_meV_per_atom": 14, "magnetic_order": "none"}, "notes_on_the_results": {"notes": ["By Löwdin's projections, Ga's p orbital along the axis of Vzz holds 1.09 electrons, and the two across it 1.06 each on average. These counts move charge from anions to cations, so they compare only between sites with like neighbours, and to about 0.03 electron. In our tests an imbalance of under 0.2 electron followed the gradient poorly.", "At La, Zn1, Zn2, Zn3, Zn4 and Zn5, a coarser mesh of k-points may change the gradient by up to a quarter, or by 0.04 × 10²¹ V/m² where it is small."]}, "run_times": {"this_property": ["r²SCAN single point with electric field gradients (10 atoms, 2,000 k-points): 28 s on 16 vCPUs (AMD EPYC).", "r²SCAN single point with electric field gradients (10 atoms, 968 k-points): 50 s on 4 vCPUs (AMD EPYC).", "r²SCAN single point (10 atoms, 432 k-points): 41 s on 4 vCPUs (AMD EPYC).", "Together these used 14 vCPU-minutes."]}}